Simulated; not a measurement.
{"formula": "Rb2ReBr5Cl", "space_group": "I4mm", "property": "refractive index and optical absorption", "method": {"name": "r²SCAN+rVV10 by independent particles, moved to HSE06's gap, without excitons, local fields, phonons or spin–orbit coupling", "program": "dft", "known_error": "We have no test on magnets, and in our tests on 54 other crystals with direct gaps over 1.2 eV, it missed the refractive index measured below the gap by 3% on average."}, "notes": ["In a magnet one shift for all transitions is crude, and those within an ion's own shell, which colour many such crystals, are missing. If p, d or f levels of Re form a band edge, spin–orbit coupling mixes them, which can brighten a weak or forbidden transition, though not one that parity forbids.", "Spin–orbit coupling, which is left out, may change the gap and this spectrum.", "The onsets share the error of HSE06's gap. In our one test on a magnet of a 4d or 5d metal HSE06's gap was about 2 eV wider than the measured one, and in 44 magnetic insulators of 3d metals it missed by 0.7 eV on average.", "The remaining notes are on the crystal's structure and ground state.", "Without a U, the gap in r²SCAN+rVV10 of a compound with moments on an open d shell can be several times too narrow.", "With spin–orbit coupling a gap in r²SCAN+rVV10 is usually too narrow, so it needn't be nearer the real one than the gap without.", "The magnetic orders were compared without spin–orbit coupling, which is strong on Re, and can change which is lowest.", "r²SCAN+rVV10 can choose the wrong magnetic order, or give one to a crystal that really has none."], "caution": "Some of these results are doubtful; see the notes after them.", "values": {"refractive_index_at_long_wavelengths": 1.96, "electronic_permittivity": 3.83, "refractive_index_at_589_nm": 2.04, "refractive_index_at_589_nm_by_polarisation": {"across c": 2.06, "along c": 2.01}, "birefringence_at_long_wavelengths": 0.045, "birefringence_at_589_nm": 0.065, "abbe_number": 12, "onset_of_direct_absorption_at_1_per_μm_eV": 3.08, "onset_above_band_gap_eV": 0.42, "onset_of_direct_absorption_at_10_per_μm_eV": 3.13, "direct_absorption_at_589_nm_per_μm": 0, "efficiency_of_an_ideal_solar_cell_0.5_μm_thick_by_direct_absorption_percent": 2.8}, "structure": {"cell": {"a": 7.329, "c": 10.286}, "sites": [["Rb", "4b", 0, 0.5, 0], ["Re", "2a", 0, 0, 0.2488], ["Br", "2a", 0, 0, 0.493], ["Br", "8c", 0.243, 0.243, 0.2499], ["Cl", "2a", 0, 0, 0.0188]], "relaxed_in": "r²SCAN+rVV10", "starting_structure": "a calculated one from the Alexandria database"}, "ground_state": {"method": "r²SCAN+rVV10", "program": "dft", "energy_above_hull_meV_per_atom": 3, "magnetic_order": "antiferromagnetic"}, "notes_on_the_results": {"notes": ["Every transition is moved up by 1.00 eV, which makes the least direct gap 2.87 eV, as in HSE06. The band gap in HSE06 is 2.66 eV, and without phonons nothing is absorbed between the two.", "The transition across r²SCAN+rVV10's least direct gap is forbidden or nearly so: its Kane energy 2|p|²/m is under 0.01 eV. The first transition at that point whose mean Kane energy is 1 eV or more lies 2.63 eV higher.", "The polarisations' onsets lie close together: their spread, from where one reaches 1 per μm to where all do, is 0.01 eV.", "Up to 10 eV, the mean ε₂, smoothed by 0.1 eV, has 7 peaks, of which the lowest in energy and the most prominent are 1.8 at 3.2 eV, 2.9 at 4.1 eV, 3.0 at 6.0 eV and 2.9 at 7.1 eV.", "Sunlight (AM1.5G) offers 4.4 mA/cm² above the band gap of 2.66 eV, of which a film 500 nm thick on a mirror, with no reflection at its front, absorbs 1.3 by direct transitions. With only the radiative loss of a perfect absorber with that gap, a film's efficiency would be 2.8%.", "The order of its spins splits polarisations that the given structure makes alike, so the spread of the onsets is unsure, and the birefringence may owe something to that order."]}, "run_times": {"this_property": ["HSE06 single point with band energies (18 atoms, 16 k-points, bands at 4 k-points, spin-polarised): 53 s on 16 vCPUs (AMD EPYC).", "r²SCAN+rVV10 single point with independent-particle optics (18 atoms, 72 k-points, 36-point k-mesh for the optics, 182 bands, k·p interpolation between the k-points, spin-polarised): 74 s on 16 vCPUs (AMD EPYC).", "r²SCAN+rVV10 single point with independent-particle optics (18 atoms, 72 k-points, 1 k-point for the optics, 45 empty bands, spin-polarised): 44 s on 16 vCPUs (AMD EPYC).", "Together these used 46 vCPU-minutes."]}}